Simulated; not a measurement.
{"material": "amorphous Sn₅₂Si₂₆Zn₂₂ oxide", "family": "amorphous oxide semiconductors", "design": {"base": "Sn", "second": "Si", "second_percent": 26, "third": "Zn", "third_percent": 22, "fourth": null, "fourth_percent": 0}, "nominal_atomic_percent": {"O": 64.03, "Si": 9.35, "Sn": 18.71, "Zn": 7.91}, "method": "One cell of this glass, which learned potentials quenched from the melt and DFT then relaxed. One cell's values scatter about the glass's. Springs kept the hot anions from pairing. So fast a quench leaves more disorder than a real glass has, and the composition may really crystallise or unmix. VASP then calculated the cells in r²SCAN+rVV10 at one k-point, without spin. A learned potential proposes how the ions follow a strain or a field, and directions in which it slides are pinned. That can leave one cell's modulus a fifth too high. The moduli are Voigt's averages, an upper bound. Neighbours are counted within 1.32 times the cation's usual distance to its three nearest anions, and their means are over the cations. The mean bond length averages each kind of bond's median. The formation energy is from the elements' crystals and molecules, with no correction. The electrons' responses are plain r²SCAN's. The spectrum is of independent electrons on a finer mesh, with the empty bands raised by HSE06's shift. Tauc's line is fitted where α is 30,000 to 200,000 per cm, and no gap is given where it ends well below the cells' lowest transitions. The index is at 633 nm, from ε∞ in a finite field, with that spectrum's dispersion.", "check_against_measurements": {"summary": "Against measurements on dense films and bulk glasses of oxides and oxynitrides, this method's mean error, and its root-mean-square error in a change, were: density 1% low and 5% (45 cases); Young's modulus 18% low and 21% (29 cases); index 1% high and 3% (34 cases); dielectric constant κ 3% low and 37% (76 cases); Tauc gap 13% low and 23% (31 cases, and 1 with no value). Over amorphous materials of all sorts, they were 1% high and 2% for 50 bond lengths, and 1% high and 13% for 53 coordination numbers. No formation energy or thermal conductivity was compared.", "properties": {"density": {"bar": "met", "least_change_taken_as_resolved": "12%"}, "Young's modulus": {"bar": "missed, with an error in a change of 21% (23% among films), against a bar of 11% and 64% for predicting no change", "least_change_taken_as_resolved": "26%"}, "refractive index": {"bar": "missed, with an error in a change of 4.1% among films, against a bar of 3.5% and 19% for predicting no change", "least_change_taken_as_resolved": "7%"}, "dielectric constant κ": {"bar": "missed, with an error in a change of 37% (45% among films), against a bar of 15% and 90% for predicting no change", "least_change_taken_as_resolved": "57%"}, "mean bond length": {"bar": "missed, with an error in a change of 2.7% among films, against a bar of 2% and 22% for predicting no change", "least_change_taken_as_resolved": "4%"}, "mean coordination number": {"bar": "missed, with an error in a change of 13% (15% among films), against a bar of 10% and 69% for predicting no change", "least_change_taken_as_resolved": "17%"}}}, "atoms_in_the_cell": {"O": 66, "Si": 10, "Sn": 19, "Zn": 8}, "density_g_per_cm3": 5.385, "youngs_modulus_gpa": 113.95, "mean_coordination": 5.081, "mean_bond_length_angstrom": 1.954, "formation_energy_ev_per_atom": -2.062, "bulk_modulus_gpa": 96.071, "shear_modulus_gpa": 43.749, "failures": [], "structure_from_the_learned_potential": {"cubic_cell_side_angstrom": 10.841, "positions_angstrom": {"O": [[8.152, 7.14, 4.18], [8.027, 1.407, 3.344], [5.46, 10.265, 6.509], [5.066, 5.895, 3.09], [9.207, 7.939, 6.417], [2.033, 2.248, 1.462], [8.814, 8.576, 9.017], [6.448, 7.977, 5.992], [9.926, 3.689, 9.721], [4.694, 4.662, 6.564], [8.401, 0.884, 8.387], [10.715, 10.47, 5.513], [4.607, 2.691, 10.707], [0.668, 1.867, 6.479], [7.7, 5.72, 6.442], [2.444, 7.821, 9.31], [0.971, 4.218, 4.619], [3.899, 8.633, 5.213], [0.881, 5.458, 10.467], [10.803, 6.75, 4.27], [1.964, 3.505, 8.852], [10.089, 9.343, 2.798], [10.548, 4.303, 2.203], [0.14, 1.897, 4.026], [8.448, 5.986, 10.169], [5.791, 3.1, 2.086], [10.645, 8.858, 0.36], [4.823, 0.369, 3.872], [1.532, 8.884, 3.556], [6.918, 7.639, 1.066], [10.573, 4.826, 6.706], [0.142, 0.994, 9.462], [7.038, 9.882, 2.788], [4.227, 8.131, 7.611], [4.195, 8.651, 2.411], [1.619, 10.295, 1.557], [1.576, 7.567, 1.552], [9.688, 6.725, 1.455], [9.925, 1.184, 1.036], [8.93, 4.176, 4.356], [7.939, 0.116, 5.822], [3.966, 5.046, 9.1], [8.519, 2.712, 6.472], [2.921, 6.086, 4.356], [6.293, 1.945, 6.967], [4.93, 9.02, 10.35], [7.944, 4.854, 2.051], [0.169, 9.245, 8.012], [4.777, 0.43, 1.091], [1.264, 7.867, 6.176], [6.257, 4.703, 0.031], [6.239, 3.719, 4.7], [2.724, 0.886, 10.106], [5.198, 0.644, 9.252], [2.302, 0.496, 4.69], [3.565, 2.587, 7.369], [10.645, 6.719, 8.501], [2.708, 10.785, 7.482], [7.165, 4.109, 8.598], [7.954, 9.961, 0.364], [4.151, 6.396, 0.509], [2.259, 5.281, 7.192], [2.556, 4.901, 1.839], [3.385, 3.091, 3.78], [7.4, 2.276, 0.233], [6.247, 6.659, 9.004]], "Si": [[9.915, 8.014, 7.947], [6.079, 3.114, 0.45], [7.808, 7.145, 5.756], [5.056, 8.716, 6.319], [3.367, 4.19, 7.826], [0.738, 8.973, 1.914], [4.278, 1.051, 10.498], [0.832, 0.881, 5.142], [7.833, 1.239, 6.92], [7.023, 5.386, 9.556]], "Sn": [[5.813, 9.393, 1.213], [3.299, 6.752, 2.321], [10.729, 8.704, 4.759], [0.455, 4.783, 8.57], [4.395, 4.643, 4.494], [9.899, 4.944, 0.433], [8.671, 8.046, 0.173], [7.505, 3.256, 3.185], [4.439, 7.28, 9.561], [1.329, 5.928, 5.57], [8.682, 0.004, 2.038], [1.014, 0.93, 0.415], [1.529, 3.495, 2.86], [10.253, 3.217, 5.531], [9.34, 5.825, 3.243], [3.329, 9.884, 3.791], [2.206, 8.884, 7.663], [6.733, 4.002, 6.681], [4.566, 0.888, 7.434]], "Zn": [[9.724, 10.451, 8.966], [8.921, 2.018, 9.946], [4.373, 1.786, 2.67], [6.247, 5.957, 1.614], [6.639, 0.001, 4.458], [1.643, 1.572, 8.268], [3.033, 4.644, 10.808], [1.028, 7.407, 10.498]]}}, "structure_relaxed_by_dft": {"cubic_cell_side_angstrom": 10.827, "positions_angstrom": {"O": [[8.107, 7.08, 4.204], [7.97, 1.395, 3.318], [5.364, 10.272, 6.423], [5.09, 5.891, 3.078], [9.204, 7.946, 6.428], [2.215, 2.071, 1.683], [8.753, 8.511, 9.027], [6.456, 7.968, 6.066], [9.895, 3.659, 9.657], [4.728, 4.744, 6.557], [8.327, 0.876, 8.285], [10.649, 10.503, 5.494], [4.578, 2.731, 10.687], [0.657, 1.876, 6.532], [7.719, 5.699, 6.496], [2.45, 7.811, 9.345], [0.941, 4.278, 4.614], [3.988, 8.545, 5.077], [0.852, 5.392, 10.48], [10.76, 6.761, 4.305], [1.958, 3.479, 8.784], [10.081, 9.272, 2.812], [10.578, 4.276, 2.205], [0.236, 1.93, 4.071], [8.447, 5.935, 10.152], [5.758, 3.082, 2.098], [10.715, 8.784, 0.399], [4.767, 0.35, 3.711], [1.518, 8.843, 3.599], [6.928, 7.695, 0.993], [10.543, 4.837, 6.723], [0.135, 0.88, 9.606], [7.047, 9.897, 2.619], [4.162, 8.138, 7.562], [4.159, 8.617, 2.352], [1.73, 10.166, 1.587], [1.556, 7.443, 1.633], [9.666, 6.68, 1.458], [10.169, 1.235, 1.441], [8.93, 4.155, 4.344], [7.862, 0.057, 5.7], [3.957, 5.045, 9.074], [8.497, 2.674, 6.411], [2.912, 6.081, 4.331], [6.258, 1.94, 6.864], [4.979, 9.011, 10.232], [7.959, 4.827, 2.02], [0.143, 9.303, 8.06], [4.826, 0.438, 0.996], [1.279, 7.906, 6.18], [6.241, 4.711, 0.033], [6.249, 3.756, 4.674], [2.717, 0.927, 10.111], [5.184, 0.736, 9.15], [2.334, 0.423, 4.817], [3.599, 2.656, 7.242], [10.678, 6.755, 8.502], [2.656, 10.8, 7.536], [7.183, 4.04, 8.602], [8.307, 10.053, 0.238], [4.186, 6.411, 0.499], [2.262, 5.317, 7.183], [2.614, 4.804, 1.822], [3.373, 3.108, 3.899], [7.383, 2.311, 0.198], [6.233, 6.599, 8.93]], "Si": [[9.91, 8.06, 7.977], [6.047, 3.129, 0.48], [7.805, 7.131, 5.795], [5.032, 8.694, 6.279], [3.343, 4.194, 7.797], [0.764, 8.889, 1.956], [4.285, 1.084, 10.426], [0.86, 0.887, 5.201], [7.78, 1.188, 6.793], [7.022, 5.371, 9.544]], "Sn": [[5.691, 9.371, 1.189], [3.31, 6.69, 2.312], [10.693, 8.716, 4.794], [0.456, 4.795, 8.569], [4.405, 4.669, 4.508], [9.859, 4.862, 0.449], [8.726, 8.032, 0.188], [7.492, 3.25, 3.179], [4.434, 7.252, 9.496], [1.336, 5.971, 5.568], [8.758, 0.031, 2.034], [1.08, 0.87, 0.525], [1.548, 3.459, 2.907], [10.264, 3.232, 5.545], [9.347, 5.808, 3.257], [3.293, 9.844, 3.761], [2.137, 8.905, 7.731], [6.716, 3.995, 6.645], [4.487, 0.915, 7.344]], "Zn": [[9.459, 10.515, 9.373], [8.396, 2.445, 9.404], [4.186, 1.81, 2.595], [6.282, 6.011, 1.609], [6.572, 0.028, 4.311], [1.508, 1.516, 8.354], [3.146, 4.589, 10.802], [1.06, 7.33, 10.527]]}}, "run_times": ["melt and quench on the learned potential PET-MAD-S 1.6, 6 runs (100 to 103 atoms): 7,592 to 16,933 s each on 4 vCPUs (AMD EPYC, Intel Xeon).", "r²SCAN+rVV10 relaxation in VASP, 6 runs (100 to 103 atoms): 656 to 2,369 s each on 16 vCPUs (AMD EPYC, Intel Xeon).", "r²SCAN response to a field in VASP, 4 runs (100 to 103 atoms): 1,251 to 3,654 s each on 16 vCPUs (AMD EPYC, Intel Xeon).", "r²SCAN+rVV10 force constants in VASP, 4 runs (100 to 103 atoms): 1,354 to 2,015 s each on 16 vCPUs (AMD EPYC, Intel Xeon).", "r²SCAN+rVV10 elastic constants in VASP, 6 runs (100 to 103 atoms): 2,079 to 4,121 s each on 16 vCPUs (AMD EPYC, Intel Xeon).", "HSE06 levels in VASP, 4 runs (100 to 103 atoms): 156 to 337 s each on 16 vCPUs (AMD EPYC, Intel Xeon).", "r²SCAN optical spectrum in VASP, 4 runs (100 to 103 atoms): 839 to 1,743 s each on 16 vCPUs (AMD EPYC, Intel Xeon).", "r²SCAN response to a field in VASP (again, by damped steps, as the Born charges had missed their sum rule) (103 atoms): 2,258 s on 16 vCPUs (Intel Xeon)."]}